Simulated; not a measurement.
{"formula": "CaCd2Sb2", "space_group": "P-3m1", "property": "refractive index and optical absorption", "method": {"name": "r²SCAN+rVV10 by independent particles, moved to HSE06's gap, without excitons, local fields, phonons or spin–orbit coupling", "program": "dft", "known_error": "In our tests on 54 crystals with direct gaps over 1.2 eV, it missed the refractive index measured below the gap by 3% on average, while Abbe numbers were about a quarter too high, and absorption near the edge was often only half the measured."}, "notes": ["If p, d or f levels of Sb form a band edge, spin–orbit coupling mixes them, which can shrink the spread between polarisations.", "Coordinates of k are in the reciprocal axes of the conventional cell.", "The remaining notes are on the crystal's structure and ground state.", "Without spin–orbit coupling, a narrow gap in r²SCAN+rVV10 of a compound of Sb, Te, Hg or Tl can be too wide as well as too narrow.", "With spin–orbit coupling a gap in r²SCAN+rVV10 is usually too narrow, so it needn't be nearer the real one than the gap without."], "caution": "Some of these results are doubtful; see the notes after them.", "structure": {"cell": {"a": 4.656, "c": 7.568}, "sites": [["Ca", "1a", 0, 0, 0], ["Cd", "2d", "1/3", "2/3", 0.3706], ["Sb", "2d", "1/3", "2/3", 0.7633]], "relaxed_in": "r²SCAN+rVV10", "starting_structure": "a measured one from the Crystallography Open Database"}, "values": {"refractive_index_at_long_wavelengths": 3.59, "electronic_permittivity": 12.9, "refractive_index_at_589_nm": 4.47, "refractive_index_at_589_nm_by_polarisation": {"across c": 4.43, "along c": 4.54}, "birefringence_at_long_wavelengths": 0.055, "birefringence_at_589_nm": 0.105, "abbe_number": null, "onset_of_direct_absorption_at_1_per_μm_eV": 1.05, "onset_above_band_gap_eV": 0.24, "onset_of_direct_absorption_at_10_per_μm_eV": 2.03, "direct_absorption_at_589_nm_per_μm": 12, "efficiency_of_an_ideal_solar_cell_0.5_μm_thick_by_direct_absorption_percent": 22.7}, "ground_state": {"method": "r²SCAN+rVV10", "program": "dft", "energy_above_hull_meV_per_atom": 0, "magnetic_order": "none"}, "notes_on_the_results": {"notes": ["Every transition is moved up by 0.24 eV, which makes the least direct gap 0.87 eV, as in HSE06. The band gap in HSE06 is 0.81 eV, and without phonons nothing is absorbed between the two.", "The transition across r²SCAN+rVV10's least direct gap, at a point near k = (0.01, 0, 0.09), is allowed: its Kane energy 2|p|²/m is 1.26 eV, as a mean over polarisations (1.9 across c and 0.00 along c). That is summed over the 2 transitions within about 0.03 eV of the lowest.", "Some polarisation reaches 1 per μm at 0.94 eV, and at 1.63 eV all of them do, a spread of 0.69 eV. By axis, it is first reached at 0.94 eV across c and 1.63 eV along c.", "Up to 8 eV, the mean ε₂, smoothed, has a peak of 30 at 3.4 eV.", "Light of 589 nm lies above the direct gap, so the index there is the real part of a complex one, which we haven't tested and which can change fast with the wavelength. The mean index rises by 0.5522 from 656 to 486 nm, for an Abbe number of 6.3, which doesn't count, since the crystal absorbs at or near those wavelengths.", "Sunlight (AM1.5G) offers 53.9 mA/cm² above the band gap of 0.81 eV, of which a film 500 nm thick on a mirror, with no reflection at its front, absorbs 47.2 by direct transitions. With only the radiative loss of a perfect absorber with that gap, a film's efficiency would be 22.7%.", "Spin–orbit coupling, which is left out, narrows the least direct gap by 0.23 eV, and may move the onsets by as much. A solar cell's efficiency could be far from this one.", "The onsets share the error of HSE06's gap. In our tests on 27 semiconductors to which it gave under 1 eV, HSE06 missed the measured gap by 0.2 eV on average."]}, "run_times": {"this_property": ["HSE06 single point with band energies (5 atoms, 144 k-points, bands at 2 k-points): 20 s on 16 vCPUs (AMD EPYC).", "r²SCAN+rVV10 single point with independent-particle optics, 2 runs (5 atoms, 288 k-points): 12 s (1 k-point for the optics, 14 empty bands) and 99 s (31 empty bands) on 4 vCPUs (AMD EPYC).", "Together these used 13 vCPU-minutes."]}}